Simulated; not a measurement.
{"formula": "EuCu4Al8", "space_group": "I4/mmm", "property": "magnetic moments under pressure", "method": {"name": "r²SCAN, from cells of slightly less and more volume with the shape and atoms relaxed, at 0 K", "program": "dft", "known_error": "In our tests of r²SCAN on three strongly magnetic metals, the net moment's fall with pressure was within 12% of the measured one in two of them, but three times too small in YFe₂, and in 29 crystals whose d ln m/d ln V was 1 or more, another meta-GGA found no magnetic order in half, and typically differed by a factor of two in the rest."}, "notes": ["The remaining notes are on the crystal's structure and ground state.", "r²SCAN puts Eu's filled 4f levels too high, which narrows the gap of a compound of divalent Eu or closes it, and its volume can be 5% too small. It also binds trivalent Eu too weakly, by about 0.6 eV for each Eu atom beyond its usual error, in our test against measurement.", "r²SCAN can choose the wrong magnetic order in a metal."], "structure": {"cell": {"a": 8.793, "c": 5.109}, "sites": [["Eu", "2a", 0, 0, 0], ["Cu", "8f", 0.25, 0.25, 0.25], ["Al", "8i", 0.3482, 0, 0], ["Al", "8j", 0.2788, 0.5, 0]], "relaxed_in": "r²SCAN", "starting_structure": "a calculated one from the Materials Project"}, "values": {"log_moment_slope_with_log_volume": 0.02, "hydrostatic_bulk_modulus_GPa": 106}, "ground_state": {"method": "r²SCAN", "program": "dft", "energy_above_hull_meV_per_atom": 0, "magnetic_order": "antiferromagnetic"}, "notes_on_the_results": {"notes": ["With 2% less and more volume (steps of 0.02 in ln V), and the shape and atoms relaxed, in the same magnetic order, the pressure changes by +2.22 and −2.04 GPa, which is a bulk modulus of 106 GPa. Each 1% of volume changes a by 0.33% and c by 0.34%.", "The integral of the spin density's size, which is 0.57 μB per atom, changes by −0.04% when squeezed and by +0.03% when stretched, so d ln m/d ln V is 0.02."]}, "run_times": {"this_property": ["r²SCAN relaxation in a fixed cell, 5 runs (26 atoms, 250 k-points, spin-polarised): from 26 s (2 steps) to 2.3 min (3 steps) on 16 vCPUs, summing to 5.2 min."]}}